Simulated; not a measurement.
{"formula": "Ba2Au12Ga7", "space_group": "P-3", "property": "relaxed structure and formation energy", "method": {"name": "r²SCAN", "program": "dft", "known_error": "On alloys and other crystals with few anions or none in our tests, it missed measured formation enthalpies by 0.05 eV per atom and volumes by 1.5% on average. Its competing phases and elements may have used any of our builds. Put on one zero, their energies agreed within 0.13 meV per atom in nine of ten, but about one magnetic run in fifty ended in another state."}, "notes": ["A learned potential took the relaxation's first steps, and DFT finished it. No distortion of lower symmetry was looked for, except any that an order of spins or orbitals brings, so the crystal may be unstable against one.", "The values with spin–orbit coupling rest on a further run, with no atom moved. All the others leave it out.", "The hull is built from a list of measured and predicted phases of these elements, in the same method. Most of those were relaxed by a learned potential and then loosely by DFT, which in a few left the potential's cell as it was.", "In our tests the cohesive energies of 22 transition metals missed by 0.4 eV per atom on average, and a compound carries its elements' errors in proportion.", "The states at the Fermi level are averaged over about 0.1 eV.", "A label such as Au1 counts that element's sites, in the structure's order.", "The formation energy is relative to bcc Ba, fcc Au and α-Ga."], "structure": {"cell": {"a": 10.351, "c": 4.562}, "sites": [["Ba", "2d", "1/3", "2/3", 0.2623], ["Au", "6g", 0.0659, 0.4488, 0.742], ["Au", "6g", 0.1257, 0.8705, 0.2989], ["Ga", "1a", 0, 0, 0], ["Ga", "6g", 0.1019, 0.7163, 0.7893]], "relaxed_in": "r²SCAN", "before_relaxation": {"source": "a calculated one from the Alexandria database", "space_group": "P-3", "cell": {"a": 10.108, "c": 5.018}, "sites": [["Ba", "2d", "1/3", "2/3", 0.2693], ["Au", "6g", 0.0661, 0.4673, 0.7414], ["Au", "6g", 0.1149, 0.8587, 0.3186], ["Ga", "1a", 0, 0, 0], ["Ga", "6g", 0.1036, 0.7392, 0.8268]]}}, "values": {"formation_energy_eV_per_atom": -0.387, "energy_above_hull_meV_per_atom": 55, "cohesive_energy_eV_per_atom": 3.48, "band_gap_eV": 0.0, "states_at_fermi_level_per_eV_per_atom": 0.42, "unenhanced_sommerfeld_coefficient_mJ_per_K2_per_mol_of_atoms": 0.98, "density_g_per_cm3": 12.26, "volume_Å3_per_atom": 20.16, "magnetic_order": "none", "formation_energy_with_spin_orbit_eV_per_atom": -0.39, "band_gap_with_spin_orbit_eV": 0.0, "states_at_fermi_level_with_spin_orbit_per_eV_per_atom": 0.42, "dimensions_of_bonding": 3, "is_polar": false, "nearest_neighbours_Å": {"Au–Ga": 2.59, "Ba–Au": 3.36}, "neighbours": {"Ba": "12 Au at 3.36 to 3.69 Å and 6 Ga (3 at 3.45 and 3 at 3.61 Å)", "Au1": "4 Ga at 2.61 to 2.97 Å, 5 Au at 2.89 to 3.50 Å and 3 Ba (1 at 3.36, 1 at 3.48 and 1 at 3.68 Å)", "Au2": "4 Ga at 2.59 to 2.76 Å, 7 Au at 2.89 to 3.56 Å and 1 Ba at 3.69 Å", "Ga1": "6 Au at 2.66 Å [octahedron, angles 84 to 96°]", "Ga2": "7 Au at 2.59 to 2.97 Å and 2 Ba at 3.45 and 3.61 Å"}, "shortest_distances_of_other_pairs_Å": {"Ga–Ga": 3.71}, "lowest_mixture_of_other_formulas": [{"formula": "BaAu5Ga2", "space_group": "Pnma", "share_of_atoms": 0.762, "formation_energy_eV_per_atom": -0.511, "structure_is_by_analogy": true}, {"formula": "AuGa2", "space_group": "Fm-3m", "share_of_atoms": 0.143, "formation_energy_eV_per_atom": -0.225, "structure_is_from": "the Materials Project"}, {"formula": "AuGa", "space_group": "Pnma", "share_of_atoms": 0.095, "formation_energy_eV_per_atom": -0.219, "structure_is_from": "the Materials Project"}], "energy_above_that_mixture_meV_per_atom": 55}, "notes_on_the_results": {"notes": ["Without a learned potential's first steps, DFT ends in a similar structure, which isn't clearly lower.", "Another structure of this formula, one from Alexandria in space group P1, lies 2 meV per atom above the crystal, which counts as a tie, and has nearly the same volume.", "No lower state came from starting with parallel spins."]}, "run_times": {"relaxation_and_ground_state": ["The learned potential PET-MAD, first guess at the structure, which DFT may not use (21 atoms): 11 s on 4 vCPUs (AMD EPYC).", "r²SCAN single point, 3 runs (21 atoms): from 44 s to 45 s (both of those: 24 k-points, spin-polarised) on 4 vCPUs (Intel Xeon), summing to 2.2 min.", "r²SCAN single point, 7 runs (21 atoms): from 9 s (84 k-points, spin-polarised, light settings) to 34 s (275 k-points) on 16 vCPUs, summing to 2.8 min.", "r²SCAN relaxation, 5 runs (21 atoms): from 19 s (45 k-points, 2 steps) to 58 s (275 k-points, 5 steps) on 16 vCPUs (Intel Xeon), summing to 3.1 min.", "r²SCAN single point with band energies (21 atoms, 144 k-points, bands at 116 k-points): 62 s on 16 vCPUs (Intel Xeon).", "r²SCAN single point with density of states (21 atoms, 45 k-points, 360-point k-mesh for the density of states): 31 s on 16 vCPUs (Intel Xeon).", "r²SCAN+SOC single point with density of states (21 atoms, 45 k-points, 360-point k-mesh for the density of states): 3.1 min on 16 vCPUs (Intel Xeon).", "Together these used 3.0 vCPU-hours."]}}